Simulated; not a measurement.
{"guest": "N", "face": "C49-TiSi₂(021)", "about": "N in place of Si, from the face inwards. That bears on whether it gathers at the face of a growing film of TiSi2, or is buried in it. The face was cut from the crystal with a = 3.54, b = 13.59, c = 3.57 Å, with Si outermost. By rev-vdW-DF2's static energies this ending would take up more Si even at the film's Si-poor limit, so the real face would probably be partly covered.", "method": "Plane-wave PAW DFT in VASP 6.6.1, with its usual datasets at 450 eV. rev-vdW-DF2 made the structures, from the proposals of the learned potential PET-MAD. RPBE, BEEF-vdW and r²SCAN+rVV10 are single points on those, with all lengths scaled to each one's own lattice. The face is an ideal one, in a small cell with no other defect, and energies are electronic unless they say otherwise. The slab is Ti24Si48, 11.8 Å thick with its lowest 24 atoms held, in a cell of 0.81 nm² by 25.3 Å. Its k-mesh is 2×2 shifted for structures and 4×4 shifted for energies, which are extrapolated from a Gaussian smearing of 0.2 eV, and have a dipole correction. The slab's runs have no spin, and each state was tested for a magnet from one start in rev-vdW-DF2. Against rev-vdW-DF2's, lengths are +0.8% in RPBE, -0.1% in BEEF-vdW, -0.4% in r²SCAN+rVV10. The guest is counted from NH3 less 3/2 H2, in the gas, and the atom that it replaces from solid Si, which needn't be in equilibrium with this compound.", "search": "One Si atom was replaced in each of 4 of its planes, which belong to 2 unlike sublattices. Energies are compared within each. At each site, PET-MAD relaxed 32 starts up to 1.5 Å off the site, and DFT the lowest one or two that stayed within 2.4 Å of it and left the other atoms on theirs. Any structure in which whole planes of the film had slid was set aside, even if lower, since these values are for the unfaulted film. The guest may be lower between the atoms, on top of the face, or where a neighbour has filled the site, none of which is sought here, and nor is any barrier.", "known_errors": ["Our check against measurements, mostly quoted ones, had only lone atoms in pure metals, with no halogen and only two on a lattice site. It added the interstitials' zero-point energies. For the deepest H's energy against the enthalpy of solution in the bulk, in 14 cases (H), rev-vdW-DF2 was off by a mean 0.11 eV (24% of their mean size), and by 21% in the changes between them, which met our mark. The first figure is 42% in RPBE, 52% in BEEF-vdW and 23% in r²SCAN+rVV10. For the face's state against the deepest, beside the enthalpy of segregation, in 15 cases (C, S, Si and H), rev-vdW-DF2 was off by a mean 0.29 eV (23% of their mean size), and by 56% in the changes between them, which missed our mark. The first figure is 25% in RPBE, 25% in BEEF-vdW and 30% in r²SCAN+rVV10. Those on a lattice site were off by 0.70 eV (50%) and 0.75 eV (79%), against measurements that we had marked beforehand as weak.", "In random samples, the differences between a case's states and tops moved by a mean 0.01 eV (1% of their mean size) and at most 0.10 eV, in 174 cases, with two more k-points each way in rev-vdW-DF2. Lone atoms' formation energies then moved by a mean 0.01 eV (1% of their mean size) and at most 0.14 eV, in 171 cases. The Bader charges' grid wasn't tested.", "Our DFT code, a second code with its own datasets, differed on the energies between states and tops by a mean 0.02 eV (1% of their mean size) and at most 0.14 eV, in 122 cases, and in r²SCAN+rVV10 by a mean 0.02 eV (1% of their mean size) and at most 0.15 eV, in 122 cases. It didn't repeat the formation energies.", "On lattice sites, a larger slab moved those differences in rev-vdW-DF2 by a mean 0.11 eV (13% of their mean size) and at most 0.53 eV, in 18 cases, and the formation energies by a mean 0.09 eV (5% of their mean size) and at most 0.59 eV, in 20 cases.", "Between the atoms, a larger slab moved those differences in rev-vdW-DF2 by a mean 0.08 eV (4% of their mean size) and at most 0.37 eV, in 9 cases, and the formation energies by a mean 0.05 eV (4% of their mean size) and at most 0.20 eV, in 9 cases.", "With three times the starts, on the same potential, 1 of 119 states and 1 of 15 tops were new or over 0.05 eV lower."], "sites": [{"site_under_the_outermost_atoms_Å": 0.0, "sublattice": "A", "the_guest_lies": "beside or over the vacancy, rather than in it", "formation_energy_eV": {"rev-vdW-DF2": 0.1, "RPBE": 0.44, "BEEF-vdW": 0.26, "r²SCAN+rVV10": 0.1, "range": "0.34 eV, 151% of their mean size", "signs": "agree"}, "energy_over_that_at_5.4_Å_eV": {"rev-vdW-DF2": -2.15, "RPBE": -2.2, "BEEF-vdW": -2.28, "r²SCAN+rVV10": -2.29, "range": "0.14 eV, 6% of their mean size", "signs": "agree"}, "in_rev-vdW-DF2": {"move_off_the_site_Å": 2.04, "height_over_the_clean_face's_outermost_atoms_Å": -0.98, "nearest_neighbours_Å": {"Si": [1.87, 1.88], "Ti": [1.95, 1.95]}, "bader_charge_e": -1.89, "largest_move_of_a_film_atom_Å": 0.33, "it_and_its_neighbours_Å": "N 0.00 0.00 -0.98; Si -1.39 0.96 -1.76; Si 1.30 -0.90 -1.99; Ti 1.17 1.56 -1.05; Ti -1.05 -1.64 -1.05"}}, {"site_under_the_outermost_atoms_Å": 0.3, "sublattice": "B", "the_guest_lies": "beside or over the vacancy, rather than in it", "formation_energy_eV": {"rev-vdW-DF2": 0.45, "RPBE": 0.72, "BEEF-vdW": 0.5, "r²SCAN+rVV10": 0.48, "range": "0.27 eV, 50% of their mean size", "signs": "agree"}, "energy_over_that_at_5.1_Å_eV": {"rev-vdW-DF2": -2.28, "RPBE": -2.43, "BEEF-vdW": -2.54, "r²SCAN+rVV10": -2.51, "range": "0.26 eV, 11% of their mean size", "signs": "agree"}, "in_rev-vdW-DF2": {"move_off_the_site_Å": 1.94, "height_over_the_clean_face's_outermost_atoms_Å": 0.0, "nearest_neighbours_Å": {"Si": [1.75], "Ti": [1.99, 1.99]}, "bader_charge_e": -1.65, "largest_move_of_a_film_atom_Å": 0.24, "it_and_its_neighbours_Å": "N 0.00 0.00 0.00; Si -1.44 0.99 0.12; Ti -0.89 -1.34 -1.18; Ti 0.94 1.31 -1.18"}}, {"site_under_the_outermost_atoms_Å": 5.1, "sublattice": "B", "the_guest_lies": "beside or over the vacancy, rather than in it", "formation_energy_eV": {"rev-vdW-DF2": 2.72, "RPBE": 3.15, "BEEF-vdW": 3.03, "r²SCAN+rVV10": 2.99, "range": "0.43 eV, 14% of their mean size", "signs": "agree"}, "in_rev-vdW-DF2": {"move_off_the_site_Å": 1.82, "height_over_the_clean_face's_outermost_atoms_Å": -4.29, "nearest_neighbours_Å": {"Si": [1.85, 1.86], "Ti": [1.95, 1.95]}, "bader_charge_e": -1.9, "largest_move_of_a_film_atom_Å": 0.35, "it_and_its_neighbours_Å": "N 0.00 0.00 -4.29; Si 1.26 -0.87 -5.35; Si 0.02 -0.01 -2.44; Ti -0.98 -1.69 -4.19; Ti 1.23 1.52 -4.19"}}, {"site_under_the_outermost_atoms_Å": 5.4, "sublattice": "A", "the_guest_lies": "beside or over the vacancy, rather than in it", "formation_energy_eV": {"rev-vdW-DF2": 2.26, "RPBE": 2.65, "BEEF-vdW": 2.54, "r²SCAN+rVV10": 2.39, "range": "0.39 eV, 16% of their mean size", "signs": "agree"}, "in_rev-vdW-DF2": {"move_off_the_site_Å": 1.94, "height_over_the_clean_face's_outermost_atoms_Å": -5.68, "nearest_neighbours_Å": {"Si": [1.85, 1.96], "Ti": [1.94, 1.94]}, "bader_charge_e": -1.87, "largest_move_of_a_film_atom_Å": 0.3, "it_and_its_neighbours_Å": "N 0.00 0.00 -5.68; Si 1.42 1.16 -5.41; Ti -0.82 0.51 -4.00; Ti 0.72 -0.55 -7.40; Si -1.47 0.90 -6.62"}}], "run_times": ["rev-vdW-DF2 single points on a crystal at several volumes in VASP, 2 runs (2 to 6 atoms): 395 to 1,139 s each on 16 vCPUs (AMD EPYC).", "RPBE single points on a crystal at several volumes in VASP, 2 runs (2 to 6 atoms): 23 to 303 s each on 16 vCPUs (AMD EPYC, Intel Xeon).", "BEEF-vdW single points on a crystal at several volumes in VASP, 2 runs (2 to 6 atoms): 395 to 1,017 s each on 16 vCPUs (AMD EPYC).", "r²SCAN+rVV10 single points on a crystal at several volumes in VASP, 2 runs (2 to 6 atoms): 367 to 1,072 s each on 16 vCPUs (AMD EPYC).", "a search with the learned potential PET-MAD, 5 runs (72 atoms): 45 to 114 s each on 16 vCPUs (AMD EPYC).", "rev-vdW-DF2 relaxation of a slab in VASP, with the learned potential PET-MAD choosing the steps, 9 runs (72 atoms): 470 to 910 s each on 16 vCPUs (AMD EPYC, Intel Xeon).", "rev-vdW-DF2 single point on a slab in VASP, with Bader's charges by critic2, 6 runs (72 atoms): 879 to 1,990 s each on 16 vCPUs (AMD EPYC, Intel Xeon).", "RPBE, BEEF-vdW and r²SCAN+rVV10 single points on a slab in VASP, 5 runs (72 atoms): 4,184 to 6,287 s each on 16 vCPUs (AMD EPYC, Intel Xeon).", "rev-vdW-DF2 test for spin in VASP, 5 runs (72 atoms): 887 to 4,526 s each on 16 vCPUs (AMD EPYC, Intel Xeon).", "rev-vdW-DF2 relaxation of a molecule, and its single points in four functionals, in VASP, 2 runs (2 to 4 atoms): 132 to 197 s each on 16 vCPUs (AMD EPYC, Intel Xeon)."]}